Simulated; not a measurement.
{"formula": "La8CoRuIr2", "space_group": "P2/m", "property": "Bader charges", "method": {"name": "r²SCAN, with Bader's analysis of the density", "program": "our DFT code", "known_error": "In our tests on over 100 crystals, our DFT code's and VASP's mean charges of an element differed by 0.01 e in the median, and by about 0.3 e at most, in perchlorates, where our DFT code's match a calculation with all the electrons."}, "notes": ["Sites are numbered by element in the order of the structure's list, and are given only where an element's atoms differ by 0.05 e or more.", "A Bader charge is not an oxidation state: in a salt it's usually smaller, and in an alloy it also counts how the atoms share the space.", "Our own script averages the atoms' charges, and gives any maximum of the density on a bond between two like atoms of a non-metal or metalloid to those atoms.", "Electrons between the atoms, as in an electride, count as an atom's unless the density has a maximum there.", "The values leave out spin–orbit coupling.", "The remaining notes are on the crystal's structure and ground state.", "r²SCAN puts the magnetic metals Cr, Fe and Co too low in energy beside many of their compounds, so one that has been made can seem unstable, most of all where that element is among its competing phases."], "structure": {"cell": {"a": 6.733, "b": 8.526, "c": 6.774, "beta": 90.73}, "sites": [["La", "2m", 0.2847, 0, 0.6792], ["La", "2n", 0.2845, 0.5, 0.6775], ["La", "4o", 0.2068, 0.2451, 0.1718], ["Co", "1a", 0, 0, 0], ["Ru", "1b", 0, 0.5, 0], ["Ir", "2l", 0.5, 0.2487, 0.5]], "relaxed_in": "r²SCAN", "starting_structure": "a calculated one from the Alexandria database"}, "values": {"mean_charges_e": {"La": 1.03, "Co": -1.79, "Ru": -2.08, "Ir": -2.21}, "charges_of_unlike_sites_e": {"La1": 1.05, "La2": 1.12, "La3": 0.98}, "mean_basin_volumes_Å3": {"La": 30.7, "Co": 30.1, "Ru": 36.7, "Ir": 38.1}}, "ground_state": {"method": "r²SCAN", "program": "our DFT code", "energy_above_hull_meV_per_atom": 47, "magnetic_order": "none"}, "run_times": {"this_property": ["Our DFT code, r²SCAN single point with Bader charges (12 atoms, 240 k-points): 26 s on 16 vCPUs (AMD EPYC)."]}}